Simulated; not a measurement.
{"fragment": "H", "formula": "H", "covered_by": "CO*, 6 in the cell, or 3.8 a nm²", "face": "CoSi(100)", "about": "Part of a network of reactions for the thermal atomic layer deposition of CoSi on itself. The slab was cut from the crystal at rev-vdW-DF2's lattice (a = 4.419 Å), and is 7.5 Å thick, with its lowest 50% of atoms held and Co and Si outermost. In rev-vdW-DF2 it had the lowest surface energy, by only 1 to 3%, of 29 endings of 6 low-index faces that aren't polar, each in its smallest cell, at chemical potentials midway between those of the film's equilibria with its two neighbouring solids. In rev-vdW-DF2's tests of this slab with Cl, CO and an adatom, a finer k-mesh than the energies' moved an energy of adsorption by up to 0.008 eV (0.5%), a wider cell (where the site was the same) by 0.005 eV (0.3%), and more held layers by 0.01 eV (0.7%), where the percentages are of those energies' mean size. The clean slab has no moment in rev-vdW-DF2, but r²SCAN+rVV10 has a magnetic state that is 20 meV an atom lower, which isn't used.", "method": "Plane-wave PAW DFT in our DFT code. rev-vdW-DF2 made the structures and vibrations, from starts that learned potentials proposed, and r²SCAN+rVV10, optB88-vdW and RPBE are single points on those structures. optB88-vdW is close kin to rev-vdW-DF2, so their agreement shows little. RPBE has no dispersion, so it binds large fragments too weakly, to the slab and to each other. A star marks what is adsorbed. Energies are electronic, with no zero-point energy unless they say so. PET-MAD ran with D3 dispersion. The slab is Co64Si64, with its lowest 64 atoms held, in a cell of 1.56 nm² by 22.5 Å, with a dipole correction. Its k-mesh is 2×2 shifted for structures and 2×2 shifted for energies, which are extrapolated from a Gaussian smearing of 0.2 eV. Each energy had a search for lower electronic states. rev-vdW-DF2's also tested for a magnet, and the other methods have spin only where it found one. In a bond or a structure the slab's atoms are marked (s) and the layer's (l), and z is from the slab's highest atom under the layer alone. Atoms count as bonded within 1.22 times the sum of their covalent radii plus 0.1 Å, and hollows of different stacking aren't told apart. Wavenumbers are with the slab held still, so by the reduced mass the stretch of a bond to one of its atoms is too low, by up to about half where that atom is much the lighter. The layer is held still too, so the stretch of a heavy atom's bond to one of its light atoms can be several times too low. The layer's copies are spectators, and whatever the equation names is added to them. Every structure has that same count, which stay whole on the slab but are arranged anew, and its energy is taken against the layer alone, as its own search arranged it, which needn't be the lowest way. What is added can squeeze the spectators into the rest of a small cell, which can cost more than on a wide face at this coverage. Only a metal atom that is added, bare or in a complex, may bond to spectators, and not if one of its ligands is their like. Any other bond to one counts as another species, and so as another step. Whether such a layer would form, or last at a process's temperature, isn't tested here.", "the_layer_alone_in_rev-vdW-DF2": {"copies_by_their_bonds": {"C to 1 Co": 6}}, "known_errors": ["Against 9 binding energies of H, O and small molecules on Ru, Rh and Ir, derived from measurements, the mean absolute error was 0.33 eV (29% of the mean size) in rev-vdW-DF2, 0.49 (43%) in r²SCAN+rVV10, 0.33 (29%) in optB88-vdW and 0.29 (25%) in RPBE. In rev-vdW-DF2, all of them were too strong. RPBE's error is mostly that of NH₃ and two alkanes, which it binds too weakly or not at all. In rev-vdW-DF2, 7 differences between them of over 0.2 eV (0.61 on average) were 25% off, and 100% had the right sign. So rev-vdW-DF2 missed our pass mark (0.2 eV and 25%, with differences under 50% off and 85% right in sign). Trends between faces are barely tested. No measured case had a halogen, a precursor or a large ligand, or was on Mo or a compound.", "That check is of clean faces. Among spectators only two values were checked, water's binding among O on Ru and CO's barrier to burning among O on Rh (with 0.44 of a layer, against the measured 0.5), and the mean absolute error was 0.18 eV (20% of the mean size) in rev-vdW-DF2, 0.33 (37%) in r²SCAN+rVV10, 0.18 (21%) in optB88-vdW and 0.27 (30%) in RPBE. These are too few for a pass.", "A lower arrangement may exist. A fragment that is no step's reactant has seldom had such a start.", "Of 161 random states and tops on covered faces, a search twice as long from another seed found one lower by over 0.1 eV for 29 (18%), by 1.12 eV at most, and only a higher one for 25. It found one for 1 of the 2 that had none.", "In 14 random cases with no spin in the narrower cells, VASP's r²SCAN+rVV10 gave the saddles' heights over their two ends within 0.008 eV of this program's on average (1.0% of their mean size), and 0.04 eV at worst."], "search": "The learned potential PET-MAD relaxed 72 starts, and then 32 changes to the lowest. Some were set aside, as it bonded to a spectator (12 starts). Another learned potential relaxed the lowest again. DFT relaxed 4 of the proposed structures.", "reaction": "0.5 H2(g) → H*", "its_energy_eV": {"covered": {"rev-vdW-DF2": -0.19, "r²SCAN+rVV10": -0.26, "optB88-vdW": -0.18, "RPBE": -0.05, "range": "0.21 eV, 124% of their mean size (0.08 eV without RPBE)", "signs": "agree"}, "clean": {"rev-vdW-DF2": -0.22, "r²SCAN+rVV10": -0.29, "optB88-vdW": -0.19, "RPBE": -0.12}}, "rise_from_the_clean_face_eV": {"rev-vdW-DF2": 0.04, "r²SCAN+rVV10": 0.03, "optB88-vdW": 0.02, "RPBE": 0.07, "range": "0.05 eV, of values near zero (0.02 eV without RPBE)", "signs": "too near zero to tell"}, "in_rev-vdW-DF2": {"bonded": "H to 1 Co", "bonded_on_the_clean_face": "H to 1 Co and 1 Si", "bonds_to_the_slab_Å": {"H1–Co(s)": [1.5]}, "bader_charge_e": -0.17, "work_function_eV": {"the_layer_alone": 5.58, "with_it": 5.65}, "wavenumbers_cm-1": "320 413 1882", "to_the_nearest_spectators_Å": ["H1–C(l) 4.21", "H1–C(l) 4.59", "H1–C(l) 4.64"], "structure_Å": "H1 0.00 0.00 1.34; Co(s) -0.10 -0.40 -0.10; C(l) -3.08 2.84 1.75; C(l) -3.08 -3.38 1.74; C(l) 3.14 -3.39 1.74"}, "notes": ["Some of the clean face's values are from a cell of another width."], "run_times": ["a search for a fragment's layers with the learned potential PET-MAD (192 atoms): 13,834 s on 16 vCPUs (Intel Xeon).", "anneals by molecular dynamics, and relaxations with a learned potential, and not DFT (140 atoms): 121 s on one shared H100.", "relaxations with a learned potential, and not DFT, 2 runs (140 to 141 atoms): 2 s each on one shared H100.", "rev-vdW-DF2 relaxation of a slab in our DFT code, 8 runs (140 to 141 atoms): 187 to 588 s each on 16 vCPUs (AMD EPYC, Intel Xeon).", "rev-vdW-DF2 single point on a slab in our DFT code, with a search for lower electronic states, 5 runs (140 to 141 atoms): 53 to 7,569 s each on 16 vCPUs (AMD EPYC, Intel Xeon).", "a search for a fragment's poses with the learned potential PET-MAD (129 atoms): 104 s on 16 vCPUs (Intel Xeon).", "a search for a fragment's poses among spectators with the learned potential PET-MAD (141 atoms): 363 s on 16 vCPUs (AMD EPYC).", "r²SCAN+rVV10 single point on a slab in our DFT code, with a search for lower electronic states, 2 runs (140 to 141 atoms): 230 to 562 s each on 16 vCPUs (AMD EPYC, Intel Xeon).", "optB88-vdW single point on a slab in our DFT code, with a search for lower electronic states, 2 runs (140 to 141 atoms): 186 to 235 s each on 16 vCPUs (Intel Xeon).", "RPBE single point on a slab in our DFT code, with a search for lower electronic states, 2 runs (140 to 141 atoms): 46 to 48 s each on 16 vCPUs (AMD EPYC).", "rev-vdW-DF2 force constants of an adsorbate by finite differences in our DFT code (141 atoms): 378 s on 16 vCPUs (Intel Xeon)."]}